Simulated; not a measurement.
{"material": "amorphous SiO₂/largely crystalline HfO₂ with an oxide layer of 75% Sn and 25% Ti", "family": "dipole layers between amorphous silica and largely crystalline hafnia", "design": {"dopant": "Ti", "codopant": "Sn", "share": 75}, "added_cations_1e14_per_cm2": {"Sn": 5.44, "Ti": 1.81}, "method": "Learned potentials made this structure. NEP89 quenched the two films, and PET-MAD relaxed them, and then, with every mass set to 25 u, melted the middle of the stack at 5000 K, held it at 3200 K for 4.5 ps, cooled it to 1400 K in 9 ps and then to 100 K, and relaxed it. r²SCAN at 500 eV (PAW, Γ point, dipole correction) then relaxed it for up to 12 steps, towards 0.12 eV/Å. Atoms tagged 0 stayed where the potentials put them, and those tagged 2 moved as one body. The undoped stacks' and crystalline oxides' values were calculated beforehand in the DFT code, with the same PAW files. A threshold shift is the vacuum step of a blank, which is the same stack with a layer of HfO₂, less this stack's.", "check_against_measurements": "This method missed its check: for six elements, differences between mean shifts were 0.32 V off, where 0.25 was allowed and predicting no change gives 0.44. That supports a large change's direction, and not its size. The other quantities are unchecked. No measured shift was compared for Sn. Measured with Ti alone, in other stacks: about +0.25 V for 1 nm of its oxide (Maeng et al., Applied Physics Letters 96, 082905, 2010).", "limits": "There is no silicon channel, gate metal or fixed charge, and the layer was put at the interface by hand. The potentials have no explicit long-range electrostatics. PET-MAD's energies favour large dipoles more than r²SCAN's do, so it probably exaggerates differences between layers. The slab's free faces can set its gap. The melt's height is fixed by an assumed volume for each oxide, which the added thickness mostly repeats.", "note": "This is one small glass. Its step scatters from glass to glass by 0.6 to 1.2 V, depending on the layer, so only the mean of many is a prediction. A state's shares are as the DFT code divides it among the atoms, and another division would give other shares.", "zero_of_the_shifts": "The blank only adds HfO₂ to HfO₂, which should shift nothing, yet its vacuum step lies 0.26 ± 0.05 V from that of the stack with no layer, for an unknown cause. So the zero of these shifts is unsure by about that much, and those from the blank were mostly more negative than the measured ones. This layer's mean shift is negative from the blank and positive from the stack with no layer, so the calculation doesn't show which way it moves a threshold.", "threshold_shift_of_all_cells_V": {"mean": -0.177, "standard_error": 0.064, "cells": 120, "mean_from_the_stack_with_no_layer": 0.059}, "left_out_of_the_mean_because": "the gap was under 0.2 eV", "r2SCAN": {"vacuum_step_hafnia_less_silica_eV": -1.392, "slab_gap_eV": 0.03, "highest_filled_state_shares": {"O": 0.95, "Si": 0.04, "Hf": 0.0, "Ti": 0.0, "Sn": 0.0}, "lowest_empty_state_shares": {"O": 0.55, "Si": 0.02, "Hf": 0.03, "Ti": 0.05, "Sn": 0.35}, "threshold_shift_V": 0.596, "largest_force_left_eV_per_angstrom": 0.151, "dopants": {"Sn": {"effective_coordination_number": 5.2, "oxygen_bond_angstrom": 2.077, "share_of_its_oxygens_on_Si": 0.15, "share_of_its_oxygens_on_Hf": 0.81}, "Ti": {"effective_coordination_number": 4.28, "oxygen_bond_angstrom": 1.875, "share_of_its_oxygens_on_Si": 0.2, "share_of_its_oxygens_on_Hf": 0.6}}, "Si_O_Si_bridges": 44, "oxygens_on_one_Si": 8, "O_O_bonds": 0}, "structure_from_the_learned_potentials": {"cell_angstrom": [10.5, 10.5, 29.0], "elements": "O Si O O Si O O O Si O O O Si Si O O Si O O Si Si Si O O O O O O O Si Si O O Si O Si Si O Si O O O O O O O Si O O Si O Si O Si O Si O O O Si O O O Si O O Si Si O O O O O O Hf O O Hf O Hf O Hf O O Hf O O O O O O Hf O O Hf Hf O O Hf O Hf O O O O O O Hf Hf Hf O Hf O Hf Hf O Hf O O O O Hf O O O Hf Hf O O Hf O O O Hf O O Hf O O O Hf O O O O Ti Sn O Ti O O O O O O O O Sn Sn O Sn Sn O Sn O O O O", "tags": "111010011110011110000000011011011100110100001000111110100110100100001011222122221211212122112121111122112111112221121122112212211222121112221221111111111111111111111111", "positions_angstrom": [[1.374, 9.249, 11.445], [0.159, 10.253, 11.092], [5.954, 6.113, 9.05], [5.727, 4.44, 7.244], [6.097, 8.116, 11.047], [9.86, 3.636, 5.844], [4.069, 10.345, 7.582], [7.499, 7.876, 10.296], [0.569, 2.025, 12.948], [6.748, 3.724, 9.517], [5.585, 9.949, 17.737], [3.89, 1.062, 5.24], [5.192, 7.603, 6.028], [6.154, 0.865, 10.974], [2.886, 5.785, 20.024], [3.191, 6.018, 9.443], [2.463, 5.716, 10.881], [2.062, 2.992, 5.593], [9.553, 6.292, 6.002], [6.739, 4.906, 8.401], [4.602, 10.347, 6.037], [10.162, 10.208, 6.47], [0.714, 2.523, 7.78], [4.682, 3.587, 5.156], [3.867, 2.398, 7.498], [2.915, 0.388, 16.333], [0.968, 3.25, 10.142], [0.279, 1.008, 5.672], [8.902, 2.256, 8.954], [8.527, 8.654, 9.309], [3.622, 2.554, 5.879], [4.819, 7.968, 10.048], [5.384, 1.476, 12.282], [6.159, 6.015, 13.582], [6.201, 0.14, 6.205], [4.479, 6.776, 8.872], [2.243, 8.38, 12.541], [0.607, 0.907, 10.06], [4.22, 1.172, 8.524], [3.229, 1.721, 9.792], [7.399, 4.626, 5.268], [4.439, 8.884, 5.33], [8.222, 4.952, 7.715], [5.248, 6.187, 5.233], [5.555, 0.936, 9.464], [1.017, 6.368, 7.709], [5.783, 4.693, 5.651], [9.318, 7.638, 8.338], [4.886, 6.259, 14.591], [0.042, 4.216, 11.08], [6.125, 9.767, 11.561], [2.401, 2.702, 10.792], [0.299, 1.985, 14.537], [8.778, 4.847, 6.168], [8.409, 4.464, 17.187], [7.301, 9.563, 6.707], [8.658, 9.953, 5.929], [1.37, 5.467, 17.992], [3.534, 9.283, 13.018], [10.303, 7.266, 7.093], [7.542, 1.716, 11.016], [10.142, 0.188, 8.024], [4.367, 7.405, 7.398], [8.039, 2.975, 10.093], [7.586, 9.566, 8.31], [0.325, 8.695, 6.439], [10.347, 1.604, 8.791], [0.586, 2.57, 6.164], [8.975, 4.159, 10.698], [6.732, 8.081, 6.305], [9.421, 9.463, 10.411], [6.089, 7.243, 12.437], [8.731, 9.463, 21.83], [5.232, 6.74, 22.029], [1.733, 8.214, 23.415], [6.819, 0.578, 20.188], [3.474, 1.819, 23.839], [10.479, 0.378, 22.309], [5.225, 4.211, 21.832], [10.479, 5.627, 22.316], [5.059, 2.262, 17.902], [5.234, 8.214, 23.419], [8.522, 6.604, 18.501], [0.014, 5.362, 20.266], [6.98, 0.376, 22.316], [7.052, 8.304, 19.942], [6.978, 1.816, 23.844], [7.862, 2.635, 14.307], [10.482, 9.51, 23.782], [1.73, 6.74, 22.027], [8.502, 9.739, 18.087], [8.804, 4.693, 19.492], [1.729, 1.49, 22.023], [4.059, 0.561, 20.127], [8.726, 2.963, 23.42], [1.716, 4.102, 19.585], [3.522, 7.041, 16.913], [4.665, 1.438, 14.652], [3.641, 2.384, 16.509], [10.27, 10.081, 15.418], [1.726, 2.962, 23.416], [6.985, 9.51, 23.792], [5.925, 4.57, 12.826], [1.204, 8.064, 13.751], [3.482, 7.07, 23.839], [6.997, 5.415, 20.227], [4.567, 7.807, 19.19], [6.268, 6.717, 18.89], [5.42, 9.593, 19.756], [7.205, 9.412, 16.476], [10.478, 1.815, 23.84], [3.48, 5.627, 22.314], [8.731, 6.74, 22.028], [6.826, 3.236, 17.161], [8.998, 1.371, 18.864], [8.729, 1.493, 22.026], [2.109, 7.197, 18.789], [7.942, 1.517, 16.854], [3.484, 9.512, 23.79], [10.483, 7.068, 23.843], [5.455, 3.612, 15.651], [9.11, 8.746, 19.736], [5.237, 9.461, 21.834], [5.23, 1.489, 22.03], [5.61, 5.119, 17.632], [8.733, 8.214, 23.416], [6.979, 5.626, 22.317], [2.569, 9.294, 18.352], [2.058, 1.949, 12.232], [3.479, 0.376, 22.313], [6.97, 4.258, 23.793], [1.736, 9.461, 21.829], [2.222, 2.921, 17.767], [5.226, 2.964, 23.418], [10.078, 3.062, 19.308], [0.398, 7.968, 19.432], [5.12, 2.304, 19.98], [8.72, 4.213, 21.835], [6.984, 7.066, 23.844], [1.726, 4.211, 21.833], [5.143, 10.225, 13.705], [10.472, 4.258, 23.789], [3.475, 4.261, 23.79], [10.235, 6.267, 15.631], [0.81, 5.637, 10.967], [4.418, 5.556, 16.172], [8.984, 1.14, 15.051], [10.234, 0.683, 12.403], [0.054, 8.075, 15.201], [6.62, 7.489, 16.992], [9.98, 0.128, 20.092], [0.053, 3.522, 12.543], [10.479, 1.226, 17.524], [3.073, 4.34, 15.804], [3.446, 3.168, 20.082], [7.343, 2.958, 19.138], [7.456, 5.928, 14.531], [5.965, 2.855, 13.807], [8.305, 6.338, 16.343], [3.032, 4.186, 11.208], [3.962, 9.056, 16.908], [0.878, 4.345, 16.311], [7.28, 10.422, 14.652], [1.125, 10.266, 17.101], [8.651, 8.212, 15.641], [1.122, 8.296, 16.644], [5.198, 9.12, 15.344], [2.782, 6.958, 11.888]]}, "structure_after_r2SCAN": {"cell_angstrom": [10.5, 10.5, 29.0], "elements": "O Si O O Si O O O Si O O O Si Si O O Si O O Si Si Si O O O O O O O Si Si O O Si O Si Si O Si O O O O O O O Si O O Si O Si O Si O Si O O O Si O O O Si O O Si Si O O O O O O Hf O O Hf O Hf O Hf O O Hf O O O O O O Hf O O Hf Hf O O Hf O Hf O O O O O O Hf Hf Hf O Hf O Hf Hf O Hf O O O O Hf O O O Hf Hf O O Hf O O O Hf O O Hf O O O Hf O O O O Ti Sn O Ti O O O O O O O O Sn Sn O Sn Sn O Sn O O O O", "tags": "111010011110011110000000011011011100110100001000111110100110100100001011222122221211212122112121111122112111112221121122112212211222121112221221111111111111111111111111", "positions_angstrom": [[1.136, 9.166, 11.488], [0.048, 10.282, 11.102], [5.949, 6.098, 9.084], [5.727, 4.44, 7.244], [6.103, 8.061, 10.911], [9.86, 3.636, 5.844], [4.069, 10.345, 7.582], [7.524, 7.8, 10.238], [0.506, 2.111, 12.922], [6.725, 3.694, 9.486], [5.301, 9.699, 17.241], [3.89, 1.062, 5.24], [5.192, 7.603, 6.028], [6.171, 0.804, 10.845], [2.494, 5.475, 19.423], [3.214, 5.94, 9.353], [2.414, 5.665, 10.734], [2.062, 2.992, 5.593], [9.553, 6.292, 6.002], [6.739, 4.906, 8.401], [4.602, 10.347, 6.037], [10.162, 10.208, 6.47], [0.714, 2.523, 7.78], [4.682, 3.587, 5.156], [3.867, 2.398, 7.498], [2.564, 0.098, 15.855], [0.874, 3.173, 10.153], [0.279, 1.008, 5.672], [8.889, 2.223, 8.98], [8.526, 8.652, 9.283], [3.622, 2.554, 5.879], [4.786, 8.001, 9.974], [5.238, 1.372, 12.055], [5.979, 5.806, 13.233], [6.201, 0.14, 6.205], [4.479, 6.776, 8.872], [2.153, 8.271, 12.406], [0.614, 0.859, 10.055], [4.22, 1.172, 8.524], [3.221, 1.672, 9.804], [7.399, 4.626, 5.268], [4.439, 8.884, 5.33], [8.222, 4.952, 7.715], [5.248, 6.187, 5.233], [5.61, 0.956, 9.353], [1.017, 6.368, 7.709], [5.783, 4.693, 5.651], [9.318, 7.638, 8.338], [4.652, 6.016, 14.165], [-0.007, 4.234, 11.032], [6.151, 9.712, 11.411], [2.345, 2.654, 10.763], [0.199, 2.167, 14.548], [8.778, 4.847, 6.168], [8.032, 4.108, 16.791], [7.301, 9.563, 6.707], [8.658, 9.953, 5.929], [0.918, 5.156, 17.447], [3.418, 9.228, 12.74], [10.303, 7.266, 7.093], [7.506, 1.719, 11.044], [10.142, 0.188, 8.024], [4.367, 7.405, 7.398], [8.005, 2.962, 10.081], [7.586, 9.566, 8.31], [0.325, 8.695, 6.439], [10.347, 1.604, 8.791], [0.586, 2.57, 6.164], [8.919, 4.143, 10.712], [6.732, 8.081, 6.305], [9.271, 9.557, 10.433], [6.02, 7.151, 12.262], [8.366, 9.128, 21.277], [4.867, 6.405, 21.476], [1.368, 7.879, 22.862], [6.56, 0.233, 19.616], [3.109, 1.483, 23.286], [10.114, 0.042, 21.756], [4.86, 3.875, 21.28], [10.114, 5.291, 21.763], [4.602, 2.006, 17.344], [4.869, 7.878, 22.867], [8.216, 6.28, 18.048], [-0.358, 4.959, 19.718], [6.615, 0.041, 21.763], [6.661, 7.945, 19.462], [6.613, 1.48, 23.291], [7.493, 2.458, 14.47], [10.117, 9.174, 23.229], [1.365, 6.404, 21.474], [8.18, 9.299, 17.612], [8.399, 4.294, 19.027], [1.364, 1.155, 21.47], [3.737, 0.245, 19.559], [8.361, 2.627, 22.867], [1.323, 3.817, 19.073], [3.033, 6.792, 16.301], [4.504, 1.187, 14.389], [3.281, 2.075, 15.912], [10.171, 9.796, 14.833], [1.361, 2.626, 22.863], [6.62, 9.174, 23.239], [5.782, 4.4, 12.395], [1.271, 7.792, 13.688], [3.117, 6.735, 23.286], [6.606, 5.092, 19.686], [4.218, 7.578, 18.469], [5.925, 6.394, 18.349], [5.103, 9.283, 19.235], [6.91, 9.055, 16.048], [10.114, 1.48, 23.287], [3.115, 5.291, 21.761], [8.366, 6.405, 21.475], [6.443, 2.875, 16.629], [8.416, 0.962, 18.529], [8.364, 1.158, 21.474], [1.661, 6.912, 18.25], [7.407, 1.077, 16.622], [3.119, 9.177, 23.238], [10.118, 6.732, 23.29], [5.004, 3.452, 15.178], [8.753, 8.322, 19.279], [4.872, 9.125, 21.281], [4.865, 1.154, 21.477], [5.085, 4.879, 17.147], [8.368, 7.878, 22.864], [6.614, 5.29, 21.764], [2.158, 9.014, 17.829], [2.003, 1.962, 12.248], [3.114, 0.041, 21.76], [6.605, 3.923, 23.241], [1.371, 9.126, 21.276], [1.608, 2.672, 17.042], [4.861, 2.629, 22.866], [9.544, 2.61, 18.823], [0.057, 7.564, 19.12], [4.721, 2.04, 19.444], [8.356, 3.877, 21.283], [6.619, 6.731, 23.292], [1.362, 3.876, 21.28], [5.062, 10.04, 13.423], [10.107, 3.923, 23.237], [3.11, 3.926, 23.238], [10.024, 5.658, 15.13], [0.764, 5.625, 10.818], [4.003, 5.307, 15.668], [8.79, 0.886, 14.988], [10.145, 0.802, 12.386], [-0.181, 7.78, 14.83], [6.379, 7.125, 16.484], [9.649, -0.262, 19.531], [0.052, 3.63, 12.545], [9.864, 0.843, 16.874], [2.606, 4.061, 15.145], [3.018, 2.843, 19.45], [6.802, 2.662, 18.664], [7.238, 5.539, 14.187], [5.771, 2.741, 13.461], [8.105, 5.974, 15.939], [2.954, 4.145, 11.135], [3.674, 8.744, 16.491], [0.67, 4.07, 15.776], [7.148, 10.158, 14.313], [0.774, 10.004, 16.655], [8.458, 7.825, 15.138], [0.459, 7.921, 16.462], [4.967, 8.804, 14.949], [2.738, 6.913, 11.713]]}, "run_times": ["melt and quench of 2 cells with the learned potential PET-MAD, 64 runs (168 atoms): 2,033 to 5,583 s each on 4 vCPUs (AMD EPYC, Intel Xeon).", "r²SCAN relaxation, 127 runs (168 atoms): 109 to 1,089 s each on 16 vCPUs (AMD EPYC, Intel Xeon).", "HSE06 single point, 3 runs (168 atoms): 490 to 1,494 s each on 16 vCPUs (AMD EPYC, Intel Xeon)."]}